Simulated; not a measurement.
{"formula": "C12H15NO", "space_group": "P2_1", "property": "effective masses", "method": {"name": "r²SCAN+rVV10 without spin–orbit coupling or phonons, as the bare bands' conductivity masses, averaged over each edge's carriers at 300 K", "program": "The DFT code and BoltzTraP2 26.3.1"}, "notes": ["A carrier's mass is the harmonic mean over directions.", "The distance to the next band is the least at one k-point, among the states within 0.1 eV of the edge.", "A density-of-states mass gives the effective density of states at 300 K, and can lie under the conductivity mass where a band isn't parabolic.", "Values are capped at 50 mₑ. A heavier mass is only rough, and the interpolation's noise can make it far too light.", "Coordinates of k are in the reciprocal axes of the conventional cell.", "The remaining notes are on the crystal's structure and ground state.", "In a crystal of molecules, the gap in r²SCAN+rVV10 was typically 35 to 45% narrower than by G₀W₀ in our tests."], "structure": {"cell": {"a": 7.15, "b": 6.384, "c": 10.873, "beta": 101.88}, "sites": [["C", "2a", 0.0051, 0, 0.2555], ["C", "2a", 0.0424, 0.1048, 0.7673], ["C", "2a", 0.0999, 0.347, 0.9565], ["C", "2a", 0.108, 0.3244, 0.8155], ["C", "2a", 0.1131, 0.0417, 0.6495], ["C", "2a", 0.1581, 0.9882, 0.3482], ["C", "2a", 0.2792, 0.2405, 0.0301], ["C", "2a", 0.3246, 0.3538, 0.821], ["C", "2a", 0.3305, 0.0449, 0.6755], ["C", "2a", 0.367, 0.4072, 0.6039], ["C", "2a", 0.4069, 0.2665, 0.7118], ["C", "2a", 0.4234, 0.2645, 0.9474], ["H", "2a", 0.0339, 0.7844, 0.0257], ["H", "2a", 0.0464, 0.6543, 0.7789], ["H", "2a", 0.0555, 0.1473, 0.5717], ["H", "2a", 0.0613, 0.8854, 0.6188], ["H", "2a", 0.1136, 0.5958, 0.2482], ["H", "2a", 0.1062, 0.5126, 0.9806], ["H", "2a", 0.0979, -0.0089, 0.8416], ["H", "2a", 0.2155, 0.8408, 0.389], ["H", "2a", 0.2299, 0.1299, 0.3879], ["H", "2a", 0.2598, 0.0721, 0.043], ["H", "2a", 0.3331, 0.3059, 0.1234], ["H", "2a", 0.3558, 0.5222, 0.8321], ["H", "2a", 0.3871, -0.0115, 0.5959], ["H", "2a", 0.3869, 0.9417, 0.7553], ["H", "2a", 0.437, 0.7625, 0.2572], ["O", "2a", 0.4073, 0.7234, 0.0243], ["N", "2a", 0.3372, 0.5186, 0.5184]], "relaxed_in": "r²SCAN+rVV10", "starting_structure": "a measured one from the Crystallography Open Database"}, "values": {"electron_mass_mₑ": 20, "electron_masses_by_direction_mₑ": {"along b": 7.5, "at 5° from a": "over 50", "at 5° from the normal to the ab plane": "over 50"}, "electron_density_of_states_mass_mₑ": 14, "effective_density_of_conduction_states_at_300_K_per_cm3": 1.3e+21, "conduction_bottom_at": "zone-boundary point k = (0.5, 0, −0.5)", "distance_to_the_next_conduction_band_eV": 0.04, "hole_mass_mₑ": 6.4, "hole_masses_by_direction_mₑ": {"at 5° from a": 2.9, "along b": 14, "at 5° from the normal to the ab plane": 20}, "hole_density_of_states_mass_mₑ": 10, "effective_density_of_valence_states_at_300_K_per_cm3": 8.1e+20, "valence_top_at": "near k = (0.5, 0.3, 0)", "distance_to_the_next_valence_band_eV": 0.0}, "ground_state": {"method": "r²SCAN+rVV10", "program": "dft", "energy_above_hull_meV_per_atom": 173, "magnetic_order": "none"}, "notes_on_the_results": {"notes": ["Electrons, whose edge lies at the zone-boundary point k = (0.5, 0, −0.5): 7.48 mₑ along b, 68 at 5° from a and 220 at 5° from the normal to the ab plane, with a harmonic mean of 19.6. Their density-of-states mass, with all bands and valleys, is 13.6 mₑ. At the edge's own wavevector, the next band lies 0.33 eV higher. Among the states within 0.1 eV of the edge, that vertical distance falls to about 0.04 eV.", "The remaining notes are on the crystal's structure and ground state.", "Its volume ends 5% smaller than in the measured structure from which it began. The calculation leaves out thermal and zero-point expansion."], "on_the_method": {"known_error": "We have no test on crystals of molecules or on bands as narrow as its electrons' and holes', whose masses depend strongly on the functional, and whose real carriers often hop as small polarons."}}, "run_times": {"this_property": ["r²SCAN+rVV10 single point with band energies, 6 runs (58 atoms, 24 k-points): from 8 s (bands at 1 k-point) to 2.9 min (bands at 320 k-points) on 16 vCPUs, summing to 5.9 min.", "BoltzTraP2, band interpolation and Boltzmann transport (58 atoms, 6 bands, 533 irreducible k-points): 7 s on 4 vCPUs (AMD EPYC).", "Together these used 95 vCPU-minutes."]}}